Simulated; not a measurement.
{"formula": "HfZrO4", "space_group": "I4_1md", "property": "spin–orbit splittings at the band edges", "method": {"name": "r²SCAN with spin–orbit coupling", "program": "dft", "known_error": "In our tests on 11 semiconductors with no atom heavier than tellurium, r²SCAN's split-off energies were typically 5% under the measured ones (in Carrier and Wei, arXiv:cond-mat/0403409), while its gaps are usually too narrow, and its spin splittings have had only one test against measurement (Sakano et al., arXiv:1205.3005)."}, "notes": ["The bands, and so the gap, were made self-consistent with spin–orbit coupling, with no atom moved.", "Coordinates of k are in the reciprocal axes of the conventional cell.", "The remaining notes are on the crystal's structure and ground state.", "The gap in r²SCAN is typically 20 to 30% too narrow, by our tests."], "structure": {"cell": {"a": 7.178, "c": 10.43}, "sites": [["Hf", "8b", 0, 0.2502, 0], ["Zr", "8b", 0, 0.2498, 0.499], ["O", "4a", 0, 0, 0.0969], ["O", "4a", 0, 0, 0.3484], ["O", "4a", 0, 0, 0.5986], ["O", "4a", 0, 0, 0.8471], ["O", "16c", 0.2482, 0.2511, 0.1512]], "relaxed_in": "r²SCAN", "starting_structure": "a calculated one from the Materials Project"}, "values": {"r²SCAN_gap_without_the_coupling_eV": 4.82, "r²SCAN_gap_with_the_coupling_eV": 4.82, "valence_top_at": "near k = (0.46, 0.46, 0)", "conduction_bottom_at": "Γ", "valence_spin_splitting_meV": 2, "conduction_spin_splitting_meV": 0, "conduction_spin_splitting_coefficient_α_eV_Å": "under 0.05"}, "ground_state": {"method": "r²SCAN", "program": "dft", "energy_above_hull_meV_per_atom": 37, "magnetic_order": "none"}, "notes_on_the_results": {"notes": ["Without the coupling, neither edge is a threefold level that lies clear of the other bands, so no split-off energy is given.", "Spins at the valence edge: the band's two branches lie 1.9 meV apart. The edge lies 0.052 Å⁻¹ from the zone-boundary point k = (0.5, 0.5, 0), where time reversal makes them meet, and 7.4 meV higher than the band there. That is more than the splitting, so the edge has been moved by something else, and no linear coefficient describes it.", "Spins at the conduction edge: the band's two branches lie within 1 meV of each other. Near Γ they have no splitting that is linear in k, or one with a coefficient under 0.05 eV Å.", "The remaining notes are on the crystal's structure and ground state.", "The crystal's relaxation began in space group Cm with 24 atoms in the primitive cell, and ended within 0.03 Å of the higher symmetry of space group I4_1md."]}, "run_times": {"this_property": ["r²SCAN+SOC single point with band energies (24 atoms, 48 k-points, with a search for the band edges over many further k-points): 1.8 min on 16 vCPUs (AMD EPYC)."]}}